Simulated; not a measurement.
{"material": "amorphous Cu₅₇Ta₃₇Zr₆", "nominal_atomic_percent": {"Cu": 57.0, "Ta": 37.0, "Zr": 6.0}, "how_its_cells_were_made": "The learned potential PET-MAD-S 1.6 cooled 6 melts of about 100 atoms (starting temperature 2100 to 2500 K) at 16 to 20 K/ps, with its pressure corrected to DFT's, to 45% of their starting temperature, and then to 300 K in a few ps. VASP, in r²SCAN at one k-point, without spin, then relaxed each glass's atoms and volume at 0 K. So fast a quench leaves more disorder than a real glass has, and the composition may really crystallise or unmix.", "caution": "Some of these results are doubtful; see the notes after them.", "cell": "Number 6 of 6. One cell's values scatter about the glass's.", "atoms_in_the_cell": {"Cu": 57, "Ta": 37, "Zr": 6}, "structure": {"method": "A learned potential's quench, relaxed in r²SCAN by VASP.", "cubic_cell_side_angstrom": 11.406, "positions_angstrom": {"Cu": [[2.48, 9.87, 6.29], [6.96, 1.48, 6.06], [2.22, 2.21, 3.79], [4.09, 9.73, 8.12], [0.69, 3.69, 2.72], [9.69, 4.33, 3.28], [1.84, 11.28, 8.16], [3.49, 5.84, 7.7], [6.28, 2.27, 3.75], [10.41, 2.71, 1.23], [3.29, 0.07, 4.56], [6.04, 1.97, 8.14], [0.74, 3.79, 0.17], [6.48, 10.87, 8.46], [11.2, 10.19, 0.09], [8.59, 9.61, 2.6], [11.24, 9.96, 6.75], [4.34, 2.68, 10.02], [4.06, 0.86, 0.32], [4.37, 3.71, 3.46], [8.48, 2.81, 4.79], [2.77, 6.73, 4.95], [4.34, 2.29, 5.43], [4.77, 5.43, 5.29], [8.46, 7.41, 7.43], [1.53, 6.98, 7.04], [4.28, 7.69, 6.48], [8.75, 9.96, 7.92], [4.32, 5.41, 1.6], [2.22, 6.9, 9.52], [4.65, 7.67, 9.07], [4.61, 0.38, 6.79], [4.21, 1.33, 2.65], [0.86, 8.66, 4.92], [4.14, 0.47, 9.17], [4.55, 3.73, 7.71], [10.66, 10.6, 4.3], [1.63, 8.97, 8.48], [8.25, 0.26, 4.01], [10.9, 11.05, 8.92], [11.31, 5.88, 10.29], [6.41, 3.8, 5.86], [8.29, 2.35, 2.44], [2.47, 5.06, 3.21], [6.4, 8.66, 7.28], [6.33, 1.1, 10.44], [2.22, 5.69, 0.31], [2.86, 2.01, 7.66], [10.68, 1.08, 10.76], [5.68, 0.1, 4.28], [4.98, 9.73, 5.68], [10.69, 7.58, 6.57], [8.38, 1.87, 0.06], [6.52, 9.34, 3.81], [7.18, 10.63, 6.08], [6.69, 7.19, 5.24], [3.32, 9.02, 4.23]], "Ta": [[4.08, 10.07, 1.92], [5.32, 10.15, 10.69], [2.13, 7.49, 2.53], [10.78, 1.63, 3.59], [1.06, 0.78, 5.72], [7.05, 3.75, 9.86], [9.28, 7.71, 0.29], [1.86, 1.62, 10.17], [1.85, 4.22, 9.21], [6.68, 8.8, 1.24], [11.01, 5.17, 7.57], [0.09, 2.21, 7.95], [6.82, 4.81, 3.27], [8.41, 10.46, 10.9], [4.1, 7.77, 0.25], [3.04, 3.25, 1.05], [1.41, 10.35, 2.86], [8.66, 4.58, 0.83], [11.14, 5.86, 1.53], [10.85, 8.43, 2.6], [8.74, 5.48, 5.56], [5.11, 7.26, 3.13], [8.57, 1.12, 8.9], [6.64, 0.15, 1.68], [8.74, 5.82, 9.5], [9.65, 0.75, 6.33], [4.35, 5.18, 10.21], [2.45, 10.2, 10.73], [1.01, 7.99, 0.14], [1.36, 1.02, 1.28], [8.49, 6.84, 2.92], [6.54, 6.13, 0.37], [10.9, 3.37, 5.53], [8.62, 3.45, 7.5], [7.23, 8.21, 9.75], [9.79, 0.17, 1.71], [10.1, 3.46, 9.93]], "Zr": [[8.9, 8.89, 5.21], [5.94, 3.08, 1.02], [6.25, 5.84, 7.73], [0.09, 6.12, 4.5], [10.52, 8.36, 9.16], [2.28, 4.11, 5.98]]}}, "density": {"method": "The volume that VASP's r²SCAN gave after the learned potential's quench.", "known_error": "Against 31 measured amorphous metals it was 3% high on average, and its root-mean-square error in a change was 9%.", "g_per_cm3": 12.2}, "resistivity": {"method": "Calculated by the Kubo–Greenwood formula, in r²SCAN without spin, by our plane-wave PAW DFT code, at 500 eV on a shifted 3×3×3 mesh. The formula's delta function is broadened to a half-width of 0.1 eV at 1/e of its height. The conductivity is averaged over the axes. The structure is VASP's relaxed one, with no thermal motion, so the temperature enters only by the Fermi function. Spin–orbit coupling, localisation beyond the cell, and a real sample's impurities, voids and surfaces are left out.", "known_error": "It narrowly missed our bar on 93 measured amorphous metals with under 40% of Mn, Fe and Co. It was about 10% low on average, and the root-mean-square error of the logarithm was 26% (32% among films), against 53% for one constant. By a split made afterwards, the 71 that are based on transition metals give 21% against 28%, with 83% of clearly different pairs in the right order, where our bar is 85%. All ten that measure over 300 µΩ cm came out at 0.4 to 0.7 of that. Only one of the 93 held nitrogen, and none was a boride or phosphide of an early transition metal.", "at_300_k_microohm_cm": 155.0, "at_other_broadenings_microohm_cm": {"0.05 eV": 165.0, "0.2 eV": 147.0, "0.4 eV": 140.0}, "notes_on_the_results": {"cautions": ["Among the checked alloys that were calculated at 100 to 200 µΩ cm, one constant did as well as this method (22%), so a small difference from another such alloy may not be real."]}}, "density_of_states": {"method": "Our sums over the same levels, in r²SCAN without spin, by our plane-wave PAW DFT code, each broadened by exp(−x²/s²) with s = 0.15 eV, and counting both spins.", "known_error": "It wasn't checked against measurements. A measured Sommerfeld coefficient is larger than the bare one, by the electrons' coupling to vibrations and spins.", "at_the_fermi_level_per_ev_and_atom": 0.64}, "notes_on_the_results": {"caution": ["Some or all of this alloy's cells have partly unmixed, into domains about as wide as a cell. So the values can depend on the cell's size, and needn't be a uniform glass's."]}, "run_times": ["r²SCAN ground state and Kubo–Greenwood sums in our DFT code (100 atoms): 347 s on 16 vCPUs (AMD EPYC)."]}